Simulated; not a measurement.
{"formula": "VOCl", "space_group": "Pmmn", "property": "the band gap in the modified Becke–Johnson potential, a semilocal stand-in for a hybrid", "method": {"name": "the mBJ potential, starting from the crystal as relaxed in r²SCAN+U+rVV10 (U = 1 eV on V)", "program": "VASP 6.6.1", "run_in": "mBJ", "in_general": "Tran and Blaha's potential (2009) is made for gaps. It is self-consistent on the ground state's structure and magnetic order, without spin–orbit coupling. In our tests against measured gaps, it erred by 0.2 eV without bias for 29 common s–p semiconductors, where r²SCAN was 0.55 too low. mBJ averaged 0.7 too low for wide-gap insulators, 0.4 for empty d shells and 1.3 for copper(I). Open d shells can be far off. VASP gives the potential and its levels, and our own scripts find the band edges.", "caveats": ["The authors of mBJ fitted its two parameters to the measured band gaps of 23 solids, and this crystal may have been among them."]}, "values": {"band_gap_in_mBJ_in_eV": 2.77, "excess_of_the_least_direct_gap_over_the_band_gap_in_mBJ_in_eV": 0.09}, "structure": {"origin_choice": 2, "cell": {"a": 3.31, "b": 3.753, "c": 7.917}, "sites": [["V", "2a", 0.25, 0.25, 0.1166], ["O", "2b", 0.25, 0.75, 0.0457], ["Cl", "2b", 0.25, 0.75, 0.6687]], "relaxed_in": "r²SCAN+U+rVV10 (U = 1 eV on V)", "starting_structure": "a measured one from the Crystallography Open Database"}, "notes_on_the_results": {"notes": ["Band gap in mBJ, by VASP, on the structure and in the magnetic order that r²SCAN+U+rVV10 gave: 2.77 eV, indirect. The least direct gap is 2.86 eV. That is in the zone of the magnetic cell, which is twice as large as the crystal's primitive cell and folds its bands. It has no U, but was started by a run in r²SCAN with one, in the ground state's filling of the d orbitals, and kept that filling.", "The potential's strength c, which follows from the cell's mean of |∇ρ|/ρ, is 1.39. Becke and Johnson's own potential has c = 1.", "Band gap in r²SCAN+U+rVV10 itself, by our DFT code in the ground state: 1.56 eV, indirect.", "Moments within atomic spheres in mBJ: V 1.49 μB (r²SCAN+U+rVV10 has 1.51)."]}, "run_times": {"this_calculation": ["VASP, mBJ ground state and band-edge search, including its r²SCAN+U start (12 atoms, 63 k-points, spin-polarised): 23 min on 16 vCPUs (AMD EPYC)."]}}